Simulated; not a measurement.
{"formula": "AcNbVO6", "space_group": "C2", "property": "orbital make-up of the electronic states", "method": {"name": "r²SCAN+U (U = 1 eV on V), with Löwdin's projections of the states", "program": "our DFT code", "known_error": "In our tests on eleven compounds of Cr to Ni, VASP's U, which acts on other orbitals than our DFT code's, gave the d states 1 to 9 points more of the valence edge, in one made the lowest empty state another band's, and moved the d states' centre up by up to 0.4 eV and the anion's p down by up to 0.6 in the five where those were compared, while another choice of orbitals often changes a share by 10 to 60% of itself."}, "notes": ["Our DFT code projects the states on free atoms' orbitals, made orthogonal by Löwdin's method, and our own script averages over energy, so counts and shares are approximate.", "A shell's centre is the mean energy of the middle 80% of its filled states, over all its element's atoms, and its marks are the means around their 10% and 90% points. Its count includes its share of the bonds, so a formally empty shell has one too.", "What a shell has below the lowest energy that is counted, as in the 2s bands of N, O and F, is left out, so its count can be short.", "Energies are from the valence-band top, and states are counted down to −12 eV. A shell may have gaps between its marks, so its centre is a mean and needn't be a level. Weight in a distant band can pull a mark far out, and the centre too.", "The U lowers the filled states of the shell that it acts on and raises the empty ones, so these figures depend on its size.", "The shares of the highest filled and the lowest empty state are means over any states that are degenerate with them. Those within 0.3 eV can differ, since a flatter band nearby can outweigh that state.", "The rest of the states lies in shells that aren't named, such as most elements' outer s, or in no orbital, as between the atoms. Most metals' empty p shells aren't projected on, so their neighbours' counts and shares take in part of that weight.", "The d shell of Ac is wide enough to take in part of the neighbours' states, so its weight in the filled states can be too high.", "The f shell of Ac is empty in the free atom, so its count is mixed in from other states, and its weight in the filled states depends much on the projection.", "The values leave out spin–orbit coupling.", "The remaining notes are on the crystal's structure and ground state.", "r²SCAN+U can choose the wrong magnetic order, or give one to a crystal that really has none.", "A U can give moments to a compound with one d electron that really has none, as it does the metal SrVO₃, and VO₂, whose ions really pair."], "caution": "The crystal's structure or ground state is in some doubt; see the notes after the results.", "values": {"filled_shells": {"Ac 6d": {"electrons_per_atom": 0.9, "centre_eV": -4.15, "lower_mark_eV": -5.6, "upper_mark_eV": -2.2}, "Ac 5f": {"electrons_per_atom": 0.4, "centre_eV": -3.41, "lower_mark_eV": -5.2, "upper_mark_eV": -2.0}, "Nb 4d": {"electrons_per_atom": 2.5, "centre_eV": -4.99, "lower_mark_eV": -5.7, "upper_mark_eV": -3.0}, "V 3d": {"electrons_per_atom": 2.9, "centre_eV": -3.56, "lower_mark_eV": -5.5, "upper_mark_eV": -0.1}, "O 2p": {"electrons_per_atom": 4.8, "centre_eV": -3.48, "lower_mark_eV": -5.4, "upper_mark_eV": -1.9}}, "shares_within_0.3_eV_of_the_valence_band_top_percent": {"V 3d": 68, "O 2p": 26, "Nb 4d": 3, "Ac 6d": 1, "Ac 5f": 1, "the rest": 2}, "shares_within_0.3_eV_of_the_conduction_band_bottom_percent": {"V 3d": 75, "O 2p": 16, "Nb 4d": 5, "Ac 6d": 1, "Ac 5f": 1, "the rest": 2}, "shares_of_the_highest_filled_state_percent": {"V 3d": 66, "O 2p": 27, "Nb 4d": 4, "Ac 5f": 1, "the rest": 2}, "shares_of_the_lowest_empty_state_percent": {"V 3d": 77, "O 2p": 11, "Nb 4d": 9, "Ac 6d": 2, "the rest": 1}, "other_spins_edge_below_the_valence_band_top_eV": 1.43, "other_spins_edge_above_the_conduction_band_bottom_eV": 0.68, "top_and_bottom_have_opposite_spins": false}, "structure": {"cell": {"a": 5.139, "b": 9.146, "c": 5.349, "beta": 91.5}, "sites": [["Ac", "2a", 0, 0, 0], ["Nb", "2b", 0, 0.662, 0.5], ["V", "2b", 0, 0.3366, 0.5], ["O", "4c", 0.1173, 0.4979, 0.2927], ["O", "4c", 0.1866, 0.1913, 0.2901], ["O", "4c", 0.2001, 0.8107, 0.3]], "relaxed_in": "r²SCAN+U (U = 1 eV on V)", "starting_structure": "a calculated one from the Alexandria database"}, "ground_state": {"method": "r²SCAN+U", "program": "our DFT code", "energy_above_hull_meV_per_atom": 41, "magnetic_order": "ferromagnetic", "kind_of_order_is_decided_in_this_method": false}, "notes_on_the_results": {"notes": ["The remaining notes are on the crystal's structure and ground state.", "The magnetic order is undecided, since the lowest states are too close to rank with confidence.", "The gap depends on the order: in r²SCAN+U and on the same k-points, another state, with opposed spins and no net moment, has a gap that is 0.08 eV wider.", "The electrons with a U may settle in several states, and this is the lowest that a search found in this cell."]}, "run_times": {"this_property": ["Our DFT code, r²SCAN+U single point with density of states (9 atoms, 180 k-points, 1,859-point k-mesh for the density of states, spin-polarised): 2.0 min on 16 vCPUs (Intel Xeon)."]}}